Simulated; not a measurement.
{"formula": "CaIr2Al9", "space_group": "P6/mmm", "property": "optical response and colour of a metal", "method": {"name": "r²SCAN", "program": "dft", "known_error": "In our tests on 21 metals, its reflectance near 633 nm missed the measured one by 4 percentage points in the median, but by 19 to 28 in copper, TiN and AuAl₂, and in an earlier test by 38 in VN."}, "notes": ["The spectrum is that of independent particles, without local fields or spin–orbit coupling. The free electrons' damping isn't calculated, but taken as 0.1 eV. The transitions between bands are smeared by 0.1 eV, and their lifetimes, which would smooth peaks and dips, are left out.", "A reflectance is a flat surface's at normal incidence, and the colour is that of its mirror reflection in daylight. They and ε are means over polarisations. The film is free-standing and has that mean ε, and the sunlight is AM1.5G. The sphere is far smaller than the wavelength, and a value for a range is a mean over photon energy.", "The lowest plasmon is taken as the first energy at which ε₁ rises through zero with an ε₂ under 2, or under 5 if that zero is sharp. The strongest peak of energy loss can lie far higher. Over 8 eV ε₁ often grazes zero, so the plasmon can be many eV wide, and another zero could have counted. Its energy hasn't been tested against measurement."], "values": {"unscreened_plasma_energy_of_free_electrons_eV": 3.55, "least_unscreened_plasma_energy_over_polarisations_eV": 3.31, "polarisation_of_plasmon_and_onset": "along c", "lowest_plasmon_eV": 16.21, "interband_onset_eV": null, "reflectance_percent": {"450 nm": 63, "550 nm": 59, "633 nm": 52, "650 nm": 51}, "permittivity_at_633_nm": {"ε1": 20, "ε2": 26}, "interband_ε2": {"0.5 eV": 6.9, "0.75 eV": 12, "1 eV": 18, "1.25 eV": 17, "1.5 eV": 19, "2 eV": 28, "3 eV": 20, "5 eV": 6.4}, "colour_CIELAB": {"L*": 81, "a*": -4, "b*": -4, "C*": 6}, "sunlight_absorbed_by_an_opaque_piece_percent": 46, "daylight_through_a_10_nm_film_percent": 12, "width_of_hyperbolic_range_eV": 0.0, "absorption_of_a_small_sphere_in_water_um2_per_um3": {"400 to 700 nm": 8.6, "700 to 1350 nm": 3.9}, "mean_interband_ε2_from_800_to_2500_nm": 15}, "structure": {"cell": {"a": 8.121, "c": 3.936}, "sites": [["Ca", "1a", 0, 0, 0], ["Ir", "2c", "1/3", "2/3", 0], ["Al", "3f", 0.5, 0, 0], ["Al", "6m", 0.2093, 0.4186, 0.5]], "relaxed_in": "r²SCAN", "starting_structure": "a calculated one from the Alexandria database"}, "ground_state": {"method": "r²SCAN", "program": "dft", "energy_above_hull_meV_per_atom": 62, "magnetic_order": "none"}, "notes_on_the_results": {"notes": ["The free electrons' plasma energy is 3.55 eV (3.3 across c and 4.0 along c). The plasmon is given for light polarised along c, where the crystal conducts best. That polarisation's ε₁ first rises through zero at 1.07 eV, but with an ε₂ of 14 that is too damped to count as a plasmon. The lowest zero that is sharp, or has little loss, is the plasmon at 16.21 eV.", "Up to 8 eV, the mean ε₂ of the transitions between bands has a local peak of 37 at 2.3 eV. For light polarised along c, the ε₂ of the transitions between bands is already over 1 at 0.3 eV, the lowest energy that is looked at, so no onset is given. A clear window, in which it stays under 1 just above the plasmon, is looked for only where the plasmon lies under 5 eV.", "At 633 nm, by axis, ε is 23 + 31i across c and 14 + 15i along c. Depending on the polarisation, it reflects 56% across c and 44% along c, a contrast of 12 points.", "Between 0.5 and 5 eV, a small sphere of it in water absorbs with its most prominent peak at 0.58 eV, where its cross-section for each volume is 4.4 μm² per μm³ and ε is −0.82 + 11i for the polarisation that absorbs most. By 5 eV that cross-section has risen further, to 83. The sphere's plasmon needs ε₁ near −3.5 and a small ε₂.", "From 2.34 eV to 2.93 eV, ε₁ is negative for one polarisation and positive for another, and that is the widest of several such stretches. But to count as hyperbolic it has to be larger in size than ε₂ in both, and no such range is 0.05 eV wide. Within that stretch it comes nearest at 2.49 eV, where ε is −11 + 36i across c and 8.7 + 27i along c."]}, "run_times": {"this_property": ["r²SCAN single point with independent-particle optics (12 atoms, 297 k-points, 118 bands, k·p interpolation between the k-points): 76 s on 4 vCPUs (Intel Xeon)."]}}